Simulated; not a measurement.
{"property": "core-level binding energies and their shifts (XPS)", "molecule": "CdMe2", "molecule_name": "dimethylcadmium", "structure_from": "One conformer of a single free molecule, which r²SCAN+rVV10 in our DFT code relaxed from the learned potential OrbMol's. Some such vapours are largely dimers, and some of these compounds may never have been made.", "definition": "A binding energy is the energy that takes one electron out of that atom's core shell, with the other electrons relaxed and the nuclei held, as in the main line of an X-ray photoelectron spectrum (XPS). It counts from the vacuum level. A shift is this line less the other, so that a positive one is a higher binding energy. Its initial-state part is the change in the depth of the shell's Kohn–Sham level without a hole, and its final-state part is the rest, which is negative where the hole is better screened. Satellites, multiplets and vibrations are left out.", "method": "Plane-wave PAW DFT in VASP 6.6.1, in r²SCAN, HSE06, RPBE and PBEsol, all on that one structure, with a cutoff of 450 eV, real-space projectors, Gaussian smearing of 0.05 eV and a cube 16 Å wide, with the Coulomb kernel cut off. The PAW files are Cd, C and H. Each energy is the difference of two self-consistent total energies, with and without the hole (ΔSCF). The hole is spherical and has no spin, and the rest of the core is frozen. The runs have no spin. The electron leaves the molecule. With a hole the bands' fillings are held, with few or no empty bands, so VASP's warnings of too few bands and of their order are expected. The energy is minimised until a step gains under 3 meV, or for at most 40 steps (twice, if those still gain over 30), in PBEsol from the ground state's orbitals, and then in each other functional from the last one's. That aims at the state which grows out of the ground state, though where the hole pulls an empty level down, electrons can drift into it. Charges are Bader's, from critic2, and count the hole's own. They're only a rough guide to a shift, since a hole makes its atom's basin swell, and the border between two atoms of one element moves easily.", "scale": "The calculation gives only differences, so each functional is made to match one measured line of each element, which no shift depends on: Cd 3d5/2 at 405.2 eV from the Fermi level in cadmium (as given by the X-Ray Data Booklet), with HSE06 made to match r²SCAN on CdMe2 gas instead; C 1s at 290.84 eV in CH4 gas (as given by Wang and Chong, 2025). ", "known_errors": "Our lab check was on free molecules. r²SCAN missed 90 measured shifts between two gases or two atoms of one by 0.14 eV on average, or 7% of their mean size (HSE06 by 0.16 eV, RPBE by 0.21 eV and PBEsol by 0.17 eV), and by 0.8 at most, and had the right sign in 86 of the 86 of 0.2 eV or more. That met our own marks. It didn't cover all of this molecule's elements. The scale of Cd is set in a metallic crystal, and carries over to other materials less well. On such scales r²SCAN's binding energies of gases were off from measurements by -0.1 to +0.1 eV for Sn, -1.2 to -0.3 eV for Ti, -1.1 to -0.3 eV for Cr, +0.3 to +0.4 eV for Fe and +0.2 to +0.9 eV for Co (at most 0.3%), and no other element was tested. A distance between such a line and another element's has that error too, and shifts between like compounds should be surer. On the molecules by which we chose the PAW files, r²SCAN's shifts differed on average from those of all-electron PySCF, whose whole core relaxes, by 0.03 eV for Cd (2%; 3 molecules; 0.10 eV in the final-state part alone) and 0.05 eV for C (1%; 10 molecules; 0.03 eV in the final-state part alone). A line also depends on its structure: bonds 0.02 Å shorter moved one molecule's Hf 4f by 0.22 eV.", "second_code": "PySCF repeated the shifts on the same structures, also with a spherical hole that has no spin, but always in the line's own shell, and with the whole core relaxed. Its r²SCAN has all electrons, scalar relativity (X2C), and Dyall's triple-zeta basis, with its core functions on the hole's atom. That missed 84 of our check's measured shifts by 0.14 eV on average, or 7%, where VASP's r²SCAN missed them by 0.13.", "lines": [{"line": "Cd 3d5/2", "atom": "Cd1", "which_is": "Cd bonded to 2 C", "atoms_like_it_with_itself": 1, "bond_lengths_ang": {"C": [2.11, 2.11]}, "binding_energy_eV": {"r²SCAN": 411.73, "HSE06": 411.73, "RPBE": 411.66, "PBEsol": 411.82}, "in_r²SCAN": {"bader_charge_without_and_with_the_hole_e": [0.69, 1.29]}}, {"line": "C 1s", "atom": "C2", "which_is": "C bonded to 3 H and Cd", "atoms_like_it_with_itself": 2, "bond_lengths_ang": {"H": [1.09, 1.09, 1.09], "Cd": [2.11]}, "binding_energy_eV": {"r²SCAN": 289.35, "HSE06": 289.37, "RPBE": 289.35, "PBEsol": 289.51}, "shifts": [{"from": "free CH4's C bonded to 4 H", "eV": {"r²SCAN": -1.49, "HSE06": -1.47, "RPBE": -1.49, "PBEsol": -1.33}, "initial-state_part_in_r²SCAN_eV": -0.22, "final-state_part_in_r²SCAN_eV": -1.27}], "that_shift_in_PySCF": {"eV": {"r²SCAN": -1.51}}, "in_r²SCAN": {"bader_charge_without_and_with_the_hole_e": [-0.35, -1.16]}}], "agreement_of_the_functionals": {"shifts_whose_sign_they_agree_on": 1, "shifts_whose_sign_they_disagree_on": 0, "their_mean_span": "0.17 eV, or 11% of the shifts' mean size"}, "structure": {"about": "In Å. The atoms with lines are numbered.", "atoms": ["Cd1 0.00 0.00 0.00", "C2 1.63 -1.26 0.46", "C -1.63 1.26 -0.46", "H -2.32 1.32 0.38", "H -1.28 2.27 -0.69", "H -2.18 0.88 -1.33", "H 1.72 -2.06 -0.27", "H 1.50 -1.71 1.44", "H 2.56 -0.70 0.46"]}, "run_times": ["a molecule's ground state and core hole in PySCF, in r²SCAN, 2 runs (9 atoms): 61 to 92 s each on 16 vCPUs (AMD EPYC, Intel Xeon)."]}